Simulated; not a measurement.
{"formula": "CsMn2F6", "space_group": "Imma", "property": "band gap", "method": {"name": "HSE06, without phonons or spin–orbit coupling", "program": "dft", "known_error": "In our tests on 44 magnetic insulators of 3d metals, HSE06 missed the measured gap, mostly an edge of absorption, by 0.7 eV on average, and was usually too wide."}, "notes": ["HSE06 can hold up moments and open a false gap in a compound that is really a metal, as many with one d electron or a mixed valence are.", "Coordinates of k are in the reciprocal axes of the conventional cell.", "The remaining notes are on the crystal's structure and ground state.", "r²SCAN+U can choose the wrong magnetic order, or give one to a crystal that really has none."], "structure": {"cell": {"a": 7.408, "b": 7.728, "c": 10.421}, "sites": [["Cs", "4e", 0, 0.25, 0.6274], ["Mn", "4a", 0, 0, 0], ["Mn", "4c", 0.25, 0.25, 0.25], ["F", "4e", 0, 0.25, 0.3289], ["F", "4e", 0, 0.25, 0.9243], ["F", "16j", 0.183, 0.055, 0.1213]], "relaxed_in": "r²SCAN+U (U = 1.7 eV on Mn)", "starting_structure": "a guess, made by putting other elements into another crystal's structure, and relaxing or resizing it with learned potentials"}, "values": {"band_gap_eV": 1.12, "gap_type": "direct", "valence_top_at": "zone-boundary point k = (0, 0, 1)", "conduction_bottom_at": "zone-boundary point k = (0, 0, 1)", "least_direct_gap_eV": 1.12, "sizes_of_the_largest_moments_within_atomic_spheres_μB": {"Mn": 4.13, "F": 0.1}}, "ground_state": {"method": "r²SCAN+U", "program": "dft", "energy_above_hull_meV_per_atom": 0, "band_gap_eV": 0.24, "magnetic_order": "ferromagnetic"}, "notes_on_the_results": {"notes": ["Both edges belong to the majority spin."]}, "run_times": {"this_property": ["HSE06 single point with band energies, 2 runs (18 atoms, 3×3×3 k-mesh, spin-polarised): 53 s (bands at 4 k-points) and 81 s (bands at 5 k-points) on 16 vCPUs (Intel Xeon)."]}}